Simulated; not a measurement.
{"formula": "Ba2CoO4", "space_group": "Cmcm", "property": "relaxed structure and formation energy", "method": {"name": "r²SCAN+U (U = 2.3 eV on Co)", "program": "dft", "known_error": "On oxides and halides with a U in our tests, it missed measured formation enthalpies by 0.03 eV per atom and volumes by 1% on average. Its competing phases and elements may have used any of our builds. Put on one zero, their energies agreed within 0.13 meV per atom in nine of ten, but about one magnetic run in fifty ended in another state."}, "notes": ["A learned potential took the relaxation's first steps, and DFT finished it. No distortion of lower symmetry was looked for, except any that an order of spins or orbitals brings, so the crystal may be unstable against one.", "The hull is built from a list of measured and predicted phases of these elements, in the same method. Most of those were relaxed by a learned potential and then loosely by DFT, which in a few left the potential's cell as it was.", "The energies of the metals with a U, and of O₂, F₂ and Cl₂, each have a shift that is fitted to measured formation enthalpies.", "A label such as O1 counts that element's sites, in the structure's order.", "The formation energy is relative to bcc Ba, Co's fitted energy and O₂'s fitted energy.", "Its gap is called direct or indirect in the zone of the magnetic cell, which is twice as large as the crystal's primitive cell and folds its bands.", "In our tests on oxides, the gap in r²SCAN with a U missed measured ones by 0.5 eV on average, and was about as often too wide as too narrow.", "r²SCAN+U can choose the wrong magnetic order, or give one to a crystal that really has none."], "structure": {"cell": {"a": 8.078, "b": 11.848, "c": 5.703}, "sites": [["Ba", "8g", 0.2428, 0.1413, 0.25], ["Co", "4c", 0, 0.8574, 0.25], ["O", "8f", 0, 0.2386, 0.5049], ["O", "8g", 0.1943, 0.9277, 0.25]], "relaxed_in": "r²SCAN+U (U = 2.3 eV on Co)", "before_relaxation": {"source": "a calculated one from the Alexandria database", "space_group": "Cmcm", "cell": {"a": 8.175, "b": 11.975, "c": 5.779}, "sites": [["Ba", "8g", 0.2411, 0.1412, 0.25], ["Co", "4c", 0, 0.8559, 0.25], ["O", "8f", 0, 0.2395, 0.506], ["O", "8g", 0.1919, 0.9273, 0.25]]}}, "values": {"formation_energy_eV_per_atom": -2.137, "energy_above_hull_meV_per_atom": 122, "band_gap_eV": 1.84, "gap_is_direct": true, "least_direct_gap_eV": 1.84, "density_g_per_cm3": 4.84, "volume_Å3_per_atom": 19.49, "magnetic_order": "antiferromagnetic", "kind_of_order_is_decided_in_this_method": true, "net_moment_μB_per_formula_unit": 0.0, "dimensions_of_bonding": 3, "is_polar": false, "nearest_neighbours_Å": {"Co–O": 1.78, "Ba–O": 2.56}, "neighbours": {"Ba": "7 O at 2.56 to 2.99 Å [1 more O at 3.43 Å]", "Co": "4 O (2 at 1.78 and 2 at 1.80 Å) [CoO₄ tetrahedron, angles 102 to 124°]", "O1": "1 Co at 1.80 Å and 4 Ba (2 at 2.70 and 2 at 2.88 Å)", "O2": "1 Co at 1.78 Å and 3 Ba (1 at 2.56 and 2 at 2.99 Å)"}, "shortest_distances_of_other_pairs_Å": {"Ba–Co": 3.3, "Ba–Ba": 3.85}, "lowest_mixture_of_other_formulas": [{"formula": "Ba3CoO5", "space_group": "I4/mcm", "share_of_atoms": 0.643, "formation_energy_eV_per_atom": -2.399, "structure_is_from": "the Materials Project"}, {"formula": "BaCoO3", "space_group": "P6_3/mmc", "share_of_atoms": 0.357, "formation_energy_eV_per_atom": -1.956, "structure_is_from": "the Materials Project"}], "energy_above_that_mixture_meV_per_atom": 103}, "measured": ["Measured on Ba2CoO4 (P21/c): volume 16.64 Å³/atom (293 K, diffraction)."], "notes_on_the_results": {"notes": ["Through its 7 O, Ba shares edges with 6 Ba and 3 Co, and corners with 6 Ba and 1 Co. Through its 4 O, Co shares edges with 6 Ba, and corners with 2 Ba.", "The crystal lies 122 meV per atom above another structure of this formula, one from the Materials Project in space group P2_1/c. That structure has a formation energy of −2.260 eV per atom and 17.0 Å³ per atom, and is listed with 28 atoms in its primitive cell. On its own mesh of k-points, that structure's gap is 1.9 eV in r²SCAN+U (a full calculation may find another magnetic order, and a gap that differs by about 1 eV). The Materials Project or the COD lists a sample in that space group.", "Occupations of the d shells' natural orbitals, out of 1 for each spin, with U = 2.3 eV on Co: Co, majority 1.00 × 2, 0.99 × 3 and minority 0.49, 0.44, 0.42, 0.32, 0.29."]}, "run_times": {"relaxation_and_ground_state": ["The learned potential PET-OMat, first guess at the structure, which DFT may not use (14 atoms): 10 s on 4 vCPUs (AMD EPYC).", "r²SCAN+U single point, 9 runs: from 8 s (14 atoms, 24 k-points, light settings) to 26 s (28 atoms, 12 k-points, spin-polarised, light settings) on 4 vCPUs (Intel Xeon), summing to 2.5 min.", "r²SCAN+U single point, 8 runs (spin-polarised): from 8 s (28 atoms, 16 k-points, light settings) to 27 s (28 atoms, 96 k-points) on 16 vCPUs, summing to 2.1 min.", "r²SCAN+U relaxation (14 atoms, 36 k-points, spin-polarised, 5 steps): 10 s on 16 vCPUs (AMD EPYC).", "r²SCAN+U single point with band energies, 2 runs (28 atoms, 96 k-points, spin-polarised): 47 s (bands at 5 k-points) and 90 s (bands at 49 k-points) on 16 vCPUs (Intel Xeon).", "Together these used 84 vCPU-minutes."]}}